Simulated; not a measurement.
{"formula": "Ti6AuGa", "space_group": "Pm-3", "property": "surface energy and work function", "of": {"face": "(1 0 0)", "terminations": ["Ti, with Ti2Au at 1.26 Å beneath it as cut", "Ti2Ga, with Ti at 1.28 Å beneath it as cut"]}, "method": {"name": "r²SCAN on a slab", "program": "dft", "known_error": "In our r²SCAN tests on four faces of Fe and Ni, work functions were 0.25 to 1.0 eV too low, and Fe's mean surface energy matched measurement; other magnets' are untested."}, "notes": ["The slab was started in the crystal's magnetic order, and no other was tried at the face.", "The surface stress is rough: in our test on one face of a metal, it went from 0.8 to 1.9 N/m with the mesh and the thickness.", "The moments are sizes, for each element's outermost atoms, however deep those lie. Each is within a sphere whose radius is about 0.4 of its atom's shortest bond, so a change in that bond at the face changes the value by that alone.", "The cut breaks 34.9 Ti–Ti (2.55 to 3.11 Å), 15.5 Ti–Ga (2.84 Å) and 7.8 Ti–Au (2.83 Å) bonds per nm², for the two new faces together.", "The slab's two sides differ, so its energy and stress are their means, and any pair of numbers is in the order of the terminations.", "The slab is bare and stoichiometric. A learned potential (PET-OMat) chose its cut and starting positions, from which r²SCAN relaxed it, with its middle held. A reconstruction may have been missed, and no other thickness was tried.", "The values leave out spin–orbit coupling."], "caution": "Some of these results are doubtful; see the notes after them.", "values": {"mean_surface_energy_J_per_m2": 1.98, "work_function_eV": [3.38, 4.07], "mean_tensile_surface_stress_averaged_over_directions_N_per_m": 1.4, "outer_atoms_move_out_from_slab_middle_A": [{"Ti": -0.07}, {"Ti": -0.12, "Ga": -0.04}], "moment_within_spheres_of_topmost_atoms_μB": [{"Ti": 0.86}, {"Ti": {"least": 0.02, "greatest": 0.72}}], "their_moment_within_spheres_in_the_crystal_μB": [{"Ti": 0.0}, {"Ti": 0.25}]}, "structure": {"cell": {"a": 5.074}, "sites": [["Ti", "6f", 0.2486, 0, 0.5], ["Au", "1a", 0, 0, 0], ["Ga", "1b", 0.5, 0.5, 0.5]], "relaxed_in": "r²SCAN", "starting_structure": "a calculated one from the Open Quantum Materials Database", "slab": {"atoms": 48, "thickness_A": 15.2, "surface_cell": {"a": 7.18, "b": 7.18, "gamma": 90.1}}}, "ground_state": {"method": "r²SCAN", "program": "dft", "energy_above_hull_meV_per_atom": 0, "magnetic_order": "antiferromagnetic", "kind_of_order_is_decided_in_this_method": false}, "notes_on_the_results": {"notes": ["Those differ slightly, which adds to the error of any difference between the runs, and can by itself fail a check.", "Another cut of this face, which the learned potential puts about as low or lower, wasn't calculated to the end or failed a check.", "The remaining notes are on the crystal's structure and ground state.", "The magnetic order is undecided, since the lowest states are too close to rank with confidence. DFT often gives a metal weak moments that the real one lacks, so this one's may not be real."]}, "run_times": {"this_property": ["The learned potential PET-OMat, first guess at the structure, which DFT may not use (16 atoms): 10 s on 4 vCPUs (AMD EPYC).", "The learned potential PET-OMat, screening and relaxations of candidate slabs, 4 runs (at most 96 atoms): from 25 s to 79 s (both of those: 1 face) on 16 vCPUs, summing to 3.6 min.", "r²SCAN relaxation in a fixed cell, 3 runs (spin-polarised, cell with vacuum): from 9.7 min (48 atoms, 36 k-points, 6 steps) to 22 min (64 atoms, 24 k-points, 7 steps) on 16 vCPUs, summing to 46 min.", "r²SCAN relaxation in a fixed cell (64 atoms, 18 k-points, spin-polarised, cell with vacuum, 8 steps): 40 s on one H100 GPU.", "r²SCAN single point, 3 runs (spin-polarised, cell with vacuum): from 5.9 min (48 atoms, 64 k-points) to 15 min (64 atoms, 44 k-points) on 16 vCPUs (Intel Xeon), summing to 28 min.", "r²SCAN single point (16 atoms, 832 k-points, spin-polarised): 2.9 min on 4 vCPUs (Intel Xeon).", "r²SCAN single point, 5 runs (spin-polarised): from 6 s (16 atoms, 880 k-points) to 26 s (64 atoms, 40 k-points, cell with vacuum) on one H100 GPU, summing to 62 s.", "r²SCAN relaxation in a fixed cell, unfinished (96 atoms, 16 k-points, spin-polarised, cell with vacuum): 5.0 h on 32 vCPUs (Intel Xeon).", "r²SCAN relaxation in a fixed cell, with its SCF unconverged (32 atoms, 48 k-points, spin-polarised, cell with vacuum): 70 s on one H100 GPU.", "r²SCAN relaxation in a fixed cell (32 atoms, 48 k-points, spin-polarised, cell with vacuum, 6 steps): 1.9 h on 32 vCPUs (Intel Xeon).", "Together these used 241 vCPU-hours and 2.9 min of an H100.", "These runs were for 6 cuts of its faces together."]}}